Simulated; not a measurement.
{"formula": "ScTaCoRu", "space_group": "P4mm", "property": "Mössbauer parameters", "of": {"nucleus": "99Ru"}, "method": {"name": "r²SCAN", "program": "dft", "known_error": "In our tests its isomer shifts missed 11 measured ones by 0.06 mm/s on average, of a range of 1.9."}, "notes": ["The parameters are for atoms at rest. Velocities are for the γ ray of 89.4 keV. The coupling is eQVzz, for the excited level's tabulated quadrupole moment Q of +231 mb (Stone, IAEA, INDC(NDS)-0833, 2021).", "The hyperfine field rests on the calculated magnetic order, leaves out its orbital and dipolar parts, which can be as large, and isn't given as a value. In our tests on two oxides, with parallel spins, it was 0.9 and 2.9 times the measured one.", "The isomer shift is against Ru metal, from the density at the nucleus by a straight line that is fitted to the measured shifts of 11 sites. Four of those are complex ions, which we calculated in salts of our own choice. We haven't compared this nucleus's calculated couplings with measured ones.", "Spin–orbit coupling is left out, which can move the gradients at and beside Ta. In our tests it moved some heavy elements' by next to nothing, and Bi's in Bi₂Se₃ by over half.", "The gradients are those of the magnetic state, whose order, uneven filling of the orbitals or slight distortion can give a site a gradient or an asymmetry that the structure's symmetry forbids.", "The remaining notes are on the crystal's structure and ground state.", "r²SCAN puts the magnetic metals Cr, Fe and Co too low in energy beside many of their compounds, so one that has been made can seem unstable, most of all where that element is among its competing phases.", "r²SCAN can give a metal moments that are too large, or that the real one lacks, and can choose the wrong order."], "values": {"sites": {"Ru": {"isomer_shift_mm_per_s": 0.01, "quadrupole_coupling_mm_per_s": 0.13, "Vzz_1e21_V_per_m2": 1.62, "asymmetry": 0, "Vzz_axis": "along c (towards a neighbouring Co)", "contact_hyperfine_field_T": null}}}, "structure": {"cell": {"a": 3.133, "c": 6.37}, "sites": [["Sc", "1a", 0, 0, 0], ["Ta", "1a", 0, 0, 0.4914], ["Co", "1b", 0.5, 0.5, 0.2635], ["Ru", "1b", 0.5, 0.5, 0.7279]], "relaxed_in": "r²SCAN", "starting_structure": "a calculated one from the Alexandria database"}, "ground_state": {"method": "r²SCAN", "program": "dft", "energy_above_hull_meV_per_atom": 21, "magnetic_order": "ferromagnetic"}, "notes_on_the_results": {"notes": ["At Ru the calculation gives a contact hyperfine field of +3.0 T, counted as positive along the crystal's net spin moment.", "By Löwdin's projections, Ru's d orbitals hold 7.44 electrons, and dxy + dx²−y² − (dxz + dyz)/2 − dz² is −0.02, with z along the axis of Vzz. These counts move charge from anions to cations, so they compare only between sites with like neighbours, and to about 0.03 electron. A positive imbalance makes Vzz more positive, but uneven p orbitals, which aren't counted, often outweigh it."]}, "run_times": {"this_property": ["r²SCAN single point with electric field gradients, 2 runs (4 atoms, spin-polarised): 50 s (6,084 k-points) and 2.3 min (15,552 k-points) on 16 vCPUs (AMD EPYC).", "r²SCAN single point (4 atoms, 3,456 k-points, spin-polarised): 2.3 min on 4 vCPUs (AMD EPYC).", "Together these used 59 vCPU-minutes."]}}